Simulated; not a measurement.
{"formula": "TiVF6", "space_group": "Fm-3m", "property": "surface energy and band edges", "of": {"face": "(1 0 0)", "termination": "F, with TiVF4 at 1.89 Å beneath it as cut"}, "method": {"name": "r²SCAN+U (U = 1.4 eV on Ti and 1 eV on V) on a slab, with HSE06 for the band edges that are marked so", "program": "dft", "known_error": "Magnets with a gap are untested, and on ten faces of other crystals ionisation energies were on average 0.8 eV too low in r²SCAN and 0.4 eV off in HSE06, and up to 1.7 and 1.1 too low. No slab in those tests had a U."}, "notes": ["The slab was started in the crystal's magnetic order, and no other was tried at the face.", "The moments are sizes, for each element's outermost atoms, however deep those lie. Each is within a sphere whose radius is about 0.4 of its atom's shortest bond, so a change in that bond at the face changes the value by that alone.", "The cut parts a slightly buckled plane of atoms, and a face that ends in the whole plane can have very different values.", "The cut breaks 6.5 V–F (2.03 Å) bonds per nm², for the two new faces together.", "With a U, the d or f electrons at a face may have several states, and no other was sought.", "The slab is bare and stoichiometric. A learned potential (PET-OMat) chose its cut and starting positions, from which r²SCAN+U relaxed it, with its middle held. A reconstruction may have been missed.", "The remaining notes are on the crystal's structure and ground state.", "In our tests on five chlorides and bromides, the gap in r²SCAN with a U was up to 1.5 eV too narrow. We have tested no fluoride, whose gap may be several eV too narrow.", "r²SCAN+U can choose the wrong magnetic order, or give one to a crystal that really has none."], "caution": "The crystal's structure or ground state is in some doubt; see the notes after the results.", "structure": {"cell": {"a": 7.827}, "sites": [["Ti", "4a", 0, 0, 0], ["V", "4b", 0.5, 0.5, 0.5], ["F", "24e", 0.2411, 0, 0]], "relaxed_in": "r²SCAN+U (U = 1.4 eV on Ti and 1 eV on V)", "starting_structure": "a guess, made by putting other elements into another crystal's structure, and relaxing or resizing it with learned potentials", "slab": {"atoms": 40, "thickness_A": 19.6, "surface_cell": {"a": 5.53, "b": 5.53, "gamma": 90.0}}}, "values": {"surface_energy_J_per_m2": 0.5, "ionisation_energy_eV": 5.46, "electron_affinity_eV": 4.72, "ionisation_energy_hse06_eV": 5.82, "electron_affinity_hse06_eV": 4.46, "gap_at_face_eV": 0.74, "tensile_surface_stress_averaged_over_directions_N_per_m": 0.0, "outer_atoms_move_out_from_slab_middle_A": {"F": -0.01}, "moment_within_spheres_of_topmost_atoms_μB": {"V": 2.12}, "their_moment_within_spheres_in_the_crystal_μB": {"V": 2.09}}, "ground_state": {"method": "r²SCAN+U", "program": "dft", "energy_above_hull_meV_per_atom": 0, "magnetic_order": "ferromagnetic", "kind_of_order_is_decided_in_this_method": false}, "notes_on_the_results": {"notes": ["The remaining notes are on the crystal's structure and ground state.", "The magnetic order is undecided, since the lowest states are too close to rank with confidence."]}, "run_times": {"this_property": ["The learned potential PET-OMat, first guess at the structure, which DFT may not use (8 atoms): 11 s on 4 vCPUs (AMD EPYC).", "The learned potential PET-OMat, screening and relaxations of candidate slabs, 3 runs (at most 96 atoms): from 2.3 min (1 face) to 8.6 min (8 faces) on 16 vCPUs (AMD EPYC), summing to 13 min.", "r²SCAN+U relaxation in a fixed cell, 6 runs (spin-polarised, cell with vacuum): from 11 s (24 atoms, 16 k-points, 4 steps) to 2.0 min (72 atoms, 9 k-points, 7 steps) on 16 vCPUs (AMD EPYC), summing to 5.7 min.", "r²SCAN+U single point, 7 runs (spin-polarised, cell with vacuum): from 17 s (24 atoms, 36 k-points) to 1.7 min (72 atoms, 16 k-points) on 16 vCPUs (AMD EPYC), summing to 5.2 min.", "r²SCAN+U single point, 5 runs (spin-polarised): from 18 s (8 atoms, 320 k-points) to 60 s (32 atoms, 9 k-points, cell with vacuum) on 4 vCPUs (AMD EPYC), summing to 2.7 min.", "r²SCAN+U single point with band energies, 3 runs (spin-polarised, cell with vacuum): from 48 s (40 atoms, 36 k-points, bands at 17 k-points) to 2.8 min (48 atoms, 24 k-points, bands at 22 k-points) on 16 vCPUs, summing to 6.2 min.", "r²SCAN+U single point with band energies, 2 runs (8 atoms, bands at 1 k-point, spin-polarised): 8 s (4×4×4 k-mesh) and 10 s (6×6×6 k-mesh) on 4 vCPUs (AMD EPYC).", "HSE06 single point (8 atoms, 4×4×4 k-mesh, spin-polarised): 11 s on 16 vCPUs (AMD EPYC).", "HSE06 single point, 3 runs (9 k-points, spin-polarised, cell with vacuum): from 68 s (24 atoms) to 5.1 min (48 atoms) on 16 vCPUs (AMD EPYC), summing to 8.3 min.", "Together these used 11 vCPU-hours.", "These runs were for 3 cuts of its faces together."]}}